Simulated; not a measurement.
{"formula": "UO2(OH)2", "space_group": "Cmce", "property": "effective masses", "method": {"name": "r²SCAN+rVV10 without spin–orbit coupling or phonons, as the bare bands' conductivity masses, averaged over each edge's carriers at 300 K", "program": "The DFT code and BoltzTraP2 26.3.1"}, "notes": ["The layers lie in the ac plane.", "A carrier's mass is the harmonic mean over directions.", "The distance to the next band is the least at one k-point, among the states within 0.1 eV of the edge.", "Values are capped at 50 mₑ. A heavier mass is only rough, and the interpolation's noise can make it far too light.", "In reality an actinide's 5f bands are much changed by spin–orbit coupling and by correlation, which are left out, so the figures for any edge that is made of them are only a rough guide.", "Coordinates of k are in the reciprocal axes of the conventional cell.", "The remaining notes are on the crystal's structure and ground state.", "Where empty 5f levels set the gap, that in r²SCAN+rVV10 can be far narrower than a hybrid functional's, and we haven't tested it against measurement.", "With spin–orbit coupling a gap in r²SCAN+rVV10 is usually too narrow, so it needn't be nearer the real one than the gap without."], "caution": "Some of these results are doubtful; see the notes after them.", "values": {"electron_mass_mₑ": 4.4, "electron_masses_by_direction_mₑ": {"along c": 2.9, "along a": 3.0, "along b": "over 50"}, "electron_mass_within_layers_mₑ": 3.0, "electron_density_of_states_mass_mₑ": 7.5, "effective_density_of_conduction_states_at_300_K_per_cm3": 5.2e+20, "conduction_bottom_at": "zone-boundary point k = (0, 1, 0)", "distance_to_the_next_conduction_band_eV": 0.12, "hole_mass_mₑ": 2.3, "hole_masses_by_direction_mₑ": {"along c": 1.4, "along a": 2.5, "along b": 4.1}, "hole_mass_within_layers_mₑ": 1.8, "hole_density_of_states_mass_mₑ": 2.4, "effective_density_of_valence_states_at_300_K_per_cm3": 9.5e+19, "valence_top_at": "Γ", "distance_to_the_next_valence_band_eV": 0.03}, "structure": {"cell": {"a": 4.211, "b": 10.221, "c": 6.83}, "sites": [["U", "4a", 0, 0, 0], ["O", "8f", 0, 0.0707, 0.3501], ["O", "8f", 0, 0.1618, 0.9004], ["H", "8f", 0, 0.1665, 0.3548]], "relaxed_in": "r²SCAN+rVV10", "starting_structure": "a calculated one from the Materials Project"}, "ground_state": {"method": "r²SCAN+rVV10", "program": "dft", "energy_above_hull_meV_per_atom": 0, "magnetic_order": "none"}, "notes_on_the_results": {"notes": ["The conduction band comes within 0.02 eV of its bottom at Γ too.", "Electrons, whose edge lies at the zone-boundary point k = (0, 1, 0): 2.87 mₑ along c, 3.04 along a and 1100 along b, with a harmonic mean of 4.43. Within the layers the mass runs from 2.87 mₑ along c to 3.04 along a, with a harmonic mean of 2.96. Their band comes within 0.02 eV of that edge at Γ, where the gap counts as direct. Their density-of-states mass, with all bands and valleys, is 7.50 mₑ. At the edge's own wavevector, the next band lies 0.21 eV higher. Among the states within 0.1 eV of the edge, that vertical distance falls to about 0.12 eV.", "The gap of these bands, 2.17 eV, is well under HSE06's with spin–orbit coupling, 3.63, so their edges may be other states than the real ones, or have other shapes."], "on_the_method": {"known_error": "We have no test on bands as narrow as its electrons', whose masses depend strongly on the functional, and whose real carriers often hop as small polarons."}}, "run_times": {"this_property": ["r²SCAN+rVV10 single point with band energies, 5 runs (14 atoms, 72 k-points): from 9 s (bands at 70 k-points) to 13 s (bands at 320 k-points) on 16 vCPUs (AMD EPYC), summing to 57 s.", "r²SCAN+rVV10 single point with band energies, 2 runs (14 atoms, 72 k-points): 10 s (bands at 1 k-point) and 12 s (bands at 10 k-points) on 4 vCPUs (AMD EPYC).", "BoltzTraP2, band interpolation and Boltzmann transport (14 atoms, 8 bands, 539 irreducible k-points): 30 s on 4 vCPUs (AMD EPYC).", "Together these used 19 vCPU-minutes."]}}